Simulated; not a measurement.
{"formula": "C7H6ClN5", "space_group": "P2_1/c", "property": "orbital make-up of the electronic states", "method": {"name": "r²SCAN+rVV10, with Löwdin's projections of the states", "program": "our DFT code", "known_error": "In our tests on 61 crystals, our DFT code and VASP agreed within 0.05 eV on a centre and 1 point on a share nine times in ten, but another choice of orbitals often changes a share by 10 to 60% of itself, and typically moves a centre by 0.1 eV, or by 0.3 for an early metal's d and 0.7 for a metal's p."}, "notes": ["Our DFT code projects the states on free atoms' orbitals, made orthogonal by Löwdin's method, and our own script averages over energy, so counts and shares are approximate.", "A shell's centre is the mean energy of the middle 80% of its filled states, over all its element's atoms, and its marks are the means around their 10% and 90% points. Its count includes its share of the bonds, so a formally empty shell has one too.", "Energies are from the valence-band top, and states are counted down to −12 eV. A shell may have gaps between its marks, so its centre is a mean and needn't be a level. Weight in a distant band can pull a mark far out, and the centre too.", "The shares of the highest filled and the lowest empty state are means over any states that are degenerate with them. Those within 0.3 eV can differ, since a flatter band nearby can outweigh that state.", "The rest of the states lies in shells that aren't named, such as most elements' outer s, or in no orbital, as between the atoms.", "The remaining notes are on the crystal's structure and ground state.", "In a crystal of molecules, the gap in r²SCAN+rVV10 was typically 35 to 45% narrower than by G₀W₀ in our tests."], "caution": "Some of these results are doubtful; see the notes after them.", "values": {"filled_shells": {"C 2p": {"electrons_per_atom": 2.7, "centre_eV": -4.94, "lower_mark_eV": -10.0, "upper_mark_eV": -0.9}, "H 1s": {"electrons_per_atom": 0.6, "centre_eV": -6.2, "lower_mark_eV": -10.0, "upper_mark_eV": -3.3}, "N 2p": {"electrons_per_atom": 3.4, "centre_eV": -4.89, "lower_mark_eV": -10.7, "upper_mark_eV": -0.8}, "Cl 3p": {"electrons_per_atom": 5.0, "centre_eV": -3.17, "lower_mark_eV": -6.5, "upper_mark_eV": -1.3}}, "shares_within_0.3_eV_of_the_valence_band_top_percent": {"N 2p": 78, "C 2p": 18, "Cl 3p": 2, "the rest": 2}, "shares_within_0.3_eV_of_the_conduction_band_bottom_percent": {"C 2p": 54, "N 2p": 38, "Cl 3p": 1, "the rest": 6}, "shares_of_the_highest_filled_state_percent": {"N 2p": 73, "C 2p": 20, "Cl 3p": 5, "the rest": 2}, "shares_of_the_lowest_empty_state_percent": {"C 2p": 50, "N 2p": 41, "Cl 3p": 2, "the rest": 8}}, "structure": {"cell": {"a": 10.248, "b": 7.495, "c": 11.47, "beta": 113.03}, "sites": [["C", "4e", 0.1052, 0.0257, 0.2134], ["C", "4e", 0.1396, 0.1168, 0.1238], ["C", "4e", 0.1733, 0.634, 0.7625], ["C", "4e", 0.2429, 0.0495, 0.0848], ["C", "4e", 0.2718, 0.7051, 0.72], ["C", "4e", 0.3064, 0.6138, 0.6311], ["C", "4e", 0.3633, 0.2063, 0.5118], ["H", "4e", 0.0261, 0.0799, 0.2444], ["H", "4e", 0.1493, 0.7032, 0.8346], ["H", "4e", 0.3223, 0.6691, 0.2575], ["H", "4e", 0.3835, 0.6663, 0.5971], ["H", "4e", 0.3721, 0.1146, 0.6827], ["H", "4e", 0.4643, -0.0088, 0.6088], ["N", "4e", 0.2829, 0.0558, 0.8913], ["N", "4e", 0.2855, 0.1417, -0.0025], ["N", "4e", 0.3532, 0.1541, 0.8455], ["N", "4e", 0.3908, 0.0863, 0.6036], ["N", "4e", 0.4053, 0.1982, 0.4153], ["Cl", "4e", 0.0538, 0.1867, 0.5597]], "relaxed_in": "r²SCAN+rVV10", "starting_structure": "a measured one from the Crystallography Open Database"}, "ground_state": {"method": "r²SCAN+rVV10", "program": "our DFT code", "energy_above_hull_meV_per_atom": 329, "magnetic_order": "none"}, "notes_on_the_results": {"notes": ["What a shell has below the lowest energy that is counted, as in the 2s bands of N, O and F, is left out, so its count can be short. That limit may run through a band here, so the marks and centres of N 2p may depend on it.", "The remaining notes are on the crystal's structure and ground state.", "Its volume ends 10% smaller than in the measured structure from which it began. The calculation leaves out thermal and zero-point expansion."]}, "run_times": {"this_property": ["Our DFT code, r²SCAN+rVV10 single point with density of states (76 atoms, 36 k-points, 288-point k-mesh for the density of states): 3.4 min on 16 vCPUs (Intel Xeon)."]}}